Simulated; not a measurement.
{"formula": "BaIrCuGa", "space_group": "R3m", "property": "orbital make-up of the electronic states", "method": {"name": "r²SCAN, with Löwdin's projections of the states", "program": "our DFT code", "known_error": "In our tests on 61 crystals, our DFT code and VASP agreed within 0.05 eV on a centre and 1 point on a share nine times in ten, but another choice of orbitals often changes a share by 10 to 60% of itself, and typically moves a centre by 0.1 eV, or by 0.3 for an early metal's d and 0.7 for a metal's p."}, "notes": ["Our DFT code projects the states on free atoms' orbitals, made orthogonal by Löwdin's method, and our own script averages over energy, so counts and shares are approximate.", "A shell's centre is the mean energy of the middle 80% of its filled states, over all its element's atoms, and its marks are the means around their 10% and 90% points. Its count includes its share of the bonds, so a formally empty shell has one too.", "Energies are from the Fermi level, and states are counted down to −12 eV, or −17 for Ba 5p, Ga 4s and Ga 4p. A shell may have gaps between its marks, so its centre is a mean and needn't be a level. Weight in a distant band can pull a mark far out, and the centre too.", "Densities of states are of both spins, and are converged to about 5%, except beside narrow peaks and in dips. Those at the Fermi level are averaged over about 0.1 eV, so beside a steep edge they take in its tail.", "The rest of the states lies in shells that aren't named, such as most elements' outer s, or in no orbital, as between the atoms. Most metals' empty p shells aren't projected on, so their neighbours' counts and shares take in part of that weight.", "The empty d shell of Ba is projected on for the shares, and not for the counts.", "The d shell of Ba is wide enough to take in part of the neighbours' states, so its weight at the Fermi level can be too high.", "These states are calculated without spin–orbit coupling, which would split Ba 5p and Ir 5d."], "structure": {"cell": {"a": 4.351, "c": 16.766}, "sites": [["Ba", "3a", 0, 0, 0], ["Ir", "3a", 0, 0, 0.19], ["Cu", "3a", 0, 0, 0.8172], ["Ga", "3a", 0, 0, 0.5146]], "relaxed_in": "r²SCAN", "starting_structure": "a calculated one from the Alexandria database"}, "values": {"filled_shells": {"Ba 5p": {"electrons_per_atom": 6.0, "centre_eV": -13.83, "lower_mark_eV": -14.1, "upper_mark_eV": -13.4}, "Ir 5d": {"electrons_per_atom": 8.4, "centre_eV": -2.35, "lower_mark_eV": -4.4, "upper_mark_eV": -1.0}, "Cu 3d": {"electrons_per_atom": 9.7, "centre_eV": -3.15, "lower_mark_eV": -4.1, "upper_mark_eV": -1.8}, "Ga 4s": {"electrons_per_atom": 1.4, "centre_eV": -7.02, "lower_mark_eV": -8.5, "upper_mark_eV": -2.7}, "Ga 4p": {"electrons_per_atom": 2.6, "centre_eV": -3.16, "lower_mark_eV": -6.1, "upper_mark_eV": -0.6}}, "states_at_the_fermi_level_per_eV_per_atom": 0.54, "mean_states_per_eV_per_atom_in_ranges_from_the_fermi_level": {"−1.5 to 0 eV": 0.67, "−0.3 to 0 eV": 0.48, "0 to 0.3 eV": 0.45, "0 to 1.5 eV": 0.56}, "shares_at_the_fermi_level_percent": {"Ir 5d": 30, "Ga 4p": 26, "Ba 5d": 19, "Cu 3d": 6, "Ga 4s": 2, "the rest": 17}, "states_at_the_fermi_level_per_eV_per_atom_of_its_element": {"Ba 5d": 0.4, "Ir 5d": 0.65, "Cu 3d": 0.14, "Ga 4s": 0.053, "Ga 4p": 0.56}}, "ground_state": {"method": "r²SCAN", "program": "our DFT code", "energy_above_hull_meV_per_atom": 47, "magnetic_order": "none"}, "notes_on_the_results": {"notes": ["Within 1.5 eV of the Fermi level the density of states, per eV and atom and averaged over about 0.1 eV, is highest (2.26) at −1.45 eV. It stays above half of that from −1.63 to −1.32 eV, which reaches beyond those 1.5 eV. Within 1.5 eV of the Fermi level it is lowest (0.32) at −0.90 eV."]}, "run_times": {"this_property": ["Our DFT code, r²SCAN single point with density of states, 2 runs (4 atoms, 10×10×10 k-mesh, 18×18×18 k-mesh for the density of states): 23 to 26 s each on 16 vCPUs (AMD EPYC).", "Of these, the runs added for the analysis of the shells (methods run: r²SCAN) used 6.9 vCPU-minutes.", "Of these, the runs added for the analysis of the Fermi level (methods run: r²SCAN) used 6.1 vCPU-minutes.", "A calculation may also rest on runs that weren't added for it."]}}